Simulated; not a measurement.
{"formula": "ScZrGa6", "space_group": "P4/mmm", "property": "Bader charges", "method": {"name": "r²SCAN, with Bader's analysis of the density", "program": "our DFT code", "known_error": "In our tests on over 100 crystals, our DFT code's and VASP's mean charges of an element differed by 0.01 e in the median, and by about 0.3 e at most, in perchlorates, where our DFT code's match a calculation with all the electrons."}, "notes": ["A Bader charge is not an oxidation state: in a salt it's usually smaller, and in an alloy it also counts how the atoms share the space.", "Our own script averages the atoms' charges, and gives any maximum of the density on a bond between two like atoms of a non-metal or metalloid to those atoms.", "Electrons between the atoms, as in an electride, count as an atom's unless the density has a maximum there."], "structure": {"cell": {"a": 5.778, "c": 4.067}, "sites": [["Sc", "1a", 0, 0, 0], ["Zr", "1c", 0.5, 0.5, 0], ["Ga", "2f", 0, 0.5, 0], ["Ga", "4k", 0.2476, 0.2476, 0.5]], "relaxed_in": "r²SCAN", "starting_structure": "a calculated one from the Alexandria database"}, "values": {"mean_charges_e": {"Sc": 1.4, "Zr": 1.29, "Ga": -0.45}, "mean_basin_volumes_Å3": {"Sc": 11.2, "Zr": 14.9, "Ga": 18.3}}, "ground_state": {"method": "r²SCAN", "program": "our DFT code", "energy_above_hull_meV_per_atom": 11, "magnetic_order": "none"}, "run_times": {"this_property": ["Our DFT code, r²SCAN single point with Bader charges (8 atoms, 648 k-points): 25 s on 4 vCPUs (AMD EPYC)."]}}